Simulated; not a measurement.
{"formula": "SrCuScSe3", "space_group": "P2_1/m", "property": "point defect", "of": {"defect": "Zr on Sc's site"}, "method": {"name": "HSE06 supercell at one k-point, with the atoms held where r²SCAN left them after a search in PBEsol, and corrected for its size", "program": "VASP 6.6.1, with our DFT code for the band gap and the permittivities, our DFT code for the step to the valence-band top, and pydefect 0.10.1 for the correction", "known_error": "Twenty donors' levels were 0.13 eV from measured ones on average, but the eight deeper than 0.1 eV were 0.3 off and the worst 1.2. Any check of this hybrid's levels against measurement, here or in the notes, used r²SCAN's step from the supercell's highest filled level to the valence-band top. None was repeated with the hybrid's own step, which is used here. That step is calculated in our DFT code, and is taken to be the same in VASP."}, "notes": ["Charges from +1 to −1 were calculated, in a supercell of 48 atoms whose images lie 10.4 Å apart. There, at one mean-value k-point, away from Γ, VASP relaxed ten defect structures with PBEsol, and then, with r²SCAN, the best at each charge that the defect held. A relaxation stops, often at its first step in the second functional, once it is predicted to gain under 4 meV more in the first or 8 meV in the second, and that gain is counted. One that runs out of steps may have up to 50 meV left. The size correction (after Kumagai and Oba) uses a static permittivity of 12.4 to 18.1 by axis.", "Only the nearest neighbours are listed, so longer bonds may be left out.", "The remaining notes are on the crystal's structure and ground state.", "r²SCAN puts Cu's and Ag's filled d levels too high, so such a compound's gap is typically 0.6 to 1.1 eV too narrow, and can close."], "caution": "Some of these results are doubtful; see the notes after them.", "values": {"host_band_gap_eV": 1.3, "stable_charges": [1, 0], "further_charges_may_be_stable": true, "transition_levels": [{"charges": "+1/0", "above_valence_band_eV": 1.07, "below_conduction_band_eV": 0.24}]}, "structure": {"cell": {"a": 8.25, "b": 3.975, "c": 8.936, "beta": 105.5}, "sites": [["Sr", "2e", 0.1986, 0.25, 0.2465], ["Cu", "2e", 0.0796, 0.25, 0.5853], ["Sc", "2e", 0.676, 0.25, 0.1618], ["Se", "2e", 0.1067, 0.25, 0.8649], ["Se", "2e", 0.5533, 0.25, 0.8432], ["Se", "2e", 0.7656, 0.25, 0.4726]], "relaxed_in": "r²SCAN", "starting_structure": "a calculated one from the Open Quantum Materials Database"}, "ground_state": {"method": "r²SCAN", "program": "our DFT code", "energy_above_hull_meV_per_atom": 6, "magnetic_order": "none"}, "notes_on_the_results": {"notes": ["VASP then ran HSE06 on three of the defect's structures and on the perfect cell, with the atoms held. Those are the states that were stable in r²SCAN or might become so, with any other spin that lay lowest in PBEsol but that neither of the two could hold, and the hybrid hasn't tested any other charge. The valence-band top is the perfect cell's highest level, moved by HSE06's own step from its k-point to the true top, and the gap of 1.3 eV is HSE06's by our DFT code. The step from the perfect cell's highest filled level to the valence-band top is 0.37 eV, by two HSE06 runs in our DFT code on r²SCAN's structures: the perfect supercell at its one k-point, and the crystal's own cell on a k-mesh. Having only one k-point shifts that level, usually downwards through the exact exchange, and counting the step from it cancels that error.", "As the Fermi level rises through the gap, the defect's charge goes from +1 to 0. (+1/0) lies 1.07 eV above the valence-band top and 0.24 eV below the conduction-band bottom. No negative state was found to be stable in the gap.", "Counting from the valence-band top, the study from r²SCAN's energies, in the same gap, has (+1/0) at 1.10 eV.", "At a charge of +1, it has 6 Se at 2.66 to 2.78 Å and 2 Cu at 3.17 to 3.19 Å, where Sc had 6 Se at 2.68 to 2.75 Å and 2 Cu at 3.27 Å. At a charge of 0, with one unpaired electron and 76% of the atoms' spin on one Zr, it has 6 Se at 2.67 to 2.78 Å and 2 Cu at 3.22 Å, where Sc had 6 Se at 2.68 to 2.75 Å and 2 Cu at 3.27 Å.", "Where Zr has a partly filled d or f shell, its levels are less sure, since its structures and spins come from semilocal functionals, and a hybrid too can misplace such a shell. At a charge of −1 the extra electrons spread widely from each of the search's usual starting structures that settled in PBEsol, whose conduction band lies too low. So four distorted starting structures were relaxed again at a k-point where that band lies 0.22 eV higher. None gave a settled structure with those electrons localised in the gap. A DX centre isn't ruled out.", "The remaining notes are on the crystal's structure and ground state.", "The crystal lies 6 meV per atom above another structure of this formula, one from OQMD in space group Cmcm."]}, "run_times": {"this_property": ["Our DFT code, r²SCAN single point (12 atoms, 36 k-points): 12 s on 4 vCPUs (AMD EPYC).", "Our DFT code, HSE06 single point with band energies (12 atoms, 48 k-points, bands at 1 k-point): 1.7 min on 16 vCPUs (AMD EPYC).", "Our DFT code, r²SCAN single point with band energies (12 atoms, 72 k-points, bands at 4 k-points): 20 s on 4 vCPUs (AMD EPYC).", "Our DFT code, r²SCAN DFPT Γ-point phonons, permittivity and Born charges with their ground state (12 atoms, 144 k-points, further k-points of its own for the field's response): 2.5 min on 16 vCPUs (AMD EPYC).", "pydefect, finite-size charge corrections, 15 runs: 2 to 3 s each on 4 vCPUs (AMD EPYC), summing to 37 s.", "Our DFT code, HSE06 single point of the perfect supercell for the step to the valence-band top (48 atoms, 1 k-point): 47 s on 16 vCPUs (Intel Xeon).", "Our DFT code, HSE06 single point with band edges for the step to the valence-band top (12 atoms, 84 k-points): 54 s on 16 vCPUs (Intel Xeon).", "Its runs, timed or not, include those on the perfect crystal, and the semilocal search for the defect's structures."]}}